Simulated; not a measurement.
{"material": "amorphous Y₀.₈Si₀.₂O₁.₆ on monolayer WS₂", "family": "amorphous insulators on monolayer channels", "design": {"channel": "WS2", "host": "Y", "guest": "Si", "share": 0.2, "nitrogen": 0}, "what": "one periodic stack of amorphous Y₀.₈Si₀.₂O₁.₆ and monolayer WS₂, with two interfaces", "formula": "W12Y36H8O76S24Si9", "method": "A stack is periodic, with one perfect trigonal prismatic sheet of 12 formula units between the two faces of a film of the insulator. The film was melted and quenched alone by the learned potential PET-MAD, with every mass set to 25 u, and four hydrogens on each face, which extra anions balance (two H₂O in an oxide). Restraints kept it within 21 Å, the anions apart, and each hydrogen on an anion near its face. That potential, with D3's dispersion, laid the sheet on the film and set the stack's height. Then r²SCAN+rVV10 relaxed its atoms for up to about eight steps at Γ, and r²SCAN at one other k-point lined up the sheet and the film's middle by the potentials at their atoms. The insulator's edges are medians over 6 cells of the glass alone, which PET-MAD quenched and r²SCAN relaxed. They are from PBE0 with 1/ε∞ of exact exchange, in one snapshot of PET-MAD's zero-point and 300 K vibrations. The sheet is cut from the 2H crystal, as r²SCAN+rVV10 relaxes that. Its edges are the free sheet's in HSE06, each moved as spin–orbit coupling moves r²SCAN's. The code is our DFT code, but for the crystal, the spin–orbit shifts and the glass's ε∞, which are VASP's.", "check_against_measurements": {"summary": "This method failed its check, against 20 barriers for holes by photoemission on MoS₂ and WS₂ of one or more layers. A change of insulator was 1.31 eV off (root mean square), where 0.5 was allowed and predicting no change gives 1.28. The values were 1.0 eV off, and the worst, one each of TiO₂ and ZnO, 2.5 eV. Three changes of channel on silica were 0.95 eV off, against 0.57. Six conduction edges by internal photoemission were from 0.4 eV too low to 1.4 eV too high. These figures are from before hydrogen was tethered to the anions in the melt. The channel's gap, which the barrier for electrons subtracts, is unchecked, as are the density, the permittivity and the bonds.", "properties": {}}, "caveats": ["The barriers rest on the dipoles of the film's faces, which the potential and the assumed amount of hydrogen set, and the standard errors leave that out. The potential feels no long-range field, and nothing keeps a film unpolarised. So a stack's barriers are for the film's middle, between faces whose own can differ by 2 eV. An insulator that is grown on a sheet may meet it quite differently, and its screening of the sheet's gap isn't included.", "A stack has a gap if r²SCAN gives it over 0.3 eV at its one k-point. The others are averaged in, and the mean is unsound if they are the majority.", "By our own rule, a cell is partly crystallised if its cations' strongest Bragg peak is over half a perfect crystal's. Glassy ones have 0.15 to 0.4 of it, and some lie between.", "The hybrid's gaps of these glasses can miss those of real films by about 2 eV either way. Silica's is 9.9 eV against a measured 8.9 (Afanas'ev and Stesmans, 2000).", "The quick quench leaves defects in some films, such as molecules of water, or silicon with under four anions."], "against_photoemission": "This very pair wasn't compared. In the check's Y₂O₃ on monolayer WS₂, the barrier for holes is 1.40 eV below one group's measured value. This design may miss by another amount.", "this_stack": {"electron_barrier_ev": 2.964, "hole_barrier_ev": 1.22, "r2scan_gap_at_one_k_point_ev": 2.258}, "mean_of_all_stacks": {"electron_barrier_ev": 3.107, "hole_barrier_ev": 1.074, "percent_with_a_gap": 100.0}, "partly_crystallised": false, "strongest_bragg_peak_of_the_cations": 0.24, "closest_pair_across_without_hydrogen": {"atoms": "S–O", "angstrom": 3.09}, "hydrogens_on_no_anion": 0, "quench_ps": 14.4, "structure_from_learned_potential": {"lattice_angstrom": [[10.97, 0.0, 0.0], [-5.485, 9.5, 0.0], [0.0, 0.0, 26.034]], "sites_fractional": [["W", 0.1667, 0.6654, 0.0634], ["S", 0.833, 0.332, 0.0043], ["S", 0.8338, 0.3325, 0.1244], ["W", 0.3336, 0.9998, 0.0643], ["S", 0.9995, 0.6656, 0.004], ["S", 0.9993, 0.6657, 0.1233], ["W", 0.1664, 0.1645, 0.0653], ["S", 0.8331, 0.8317, 0.0043], ["S", 0.8344, 0.8338, 0.1248], ["W", 0.3342, 0.5009, 0.0654], ["S", 0.0018, 0.1658, 0.0046], ["S", 0.9985, 0.1653, 0.1237], ["W", 0.5013, 0.8322, 0.0639], ["S", 0.1684, 0.4988, 0.0043], ["S", 0.1661, 0.4998, 0.1242], ["W", 0.5019, 0.3324, 0.066], ["S", 0.1674, 0.0005, 0.0045], ["S", 0.1669, 0.9984, 0.125], ["W", 0.6672, 0.6659, 0.065], ["S", 0.3348, 0.3332, 0.0076], ["S", 0.3335, 0.3331, 0.1254], ["W", 0.8329, 0.9983, 0.0641], ["S", 0.5002, 0.6645, 0.0046], ["S", 0.5008, 0.6676, 0.1249], ["W", 0.6667, 0.1654, 0.0645], ["S", 0.3342, 0.8327, 0.0038], ["S", 0.3349, 0.8327, 0.1226], ["W", 0.8326, 0.4982, 0.0644], ["S", 0.5005, 0.1673, 0.0048], ["S", 0.5, 0.1643, 0.1251], ["W", 0.0002, 0.8334, 0.0643], ["S", 0.6655, 0.4981, 0.0051], ["S", 0.6681, 0.5002, 0.1254], ["W", 1.0, 0.3327, 0.0641], ["S", 0.667, 0.9993, 0.0039], ["S", 0.6664, 0.9984, 0.1243], ["O", 0.4586, 0.1572, 0.7557], ["Y", 0.7505, 0.6749, 0.8296], ["Si", 0.3209, 0.7428, 0.2504], ["O", 0.4816, 0.9174, 0.6309], ["O", 0.3135, 0.2856, 0.8928], ["O", 0.3233, 0.2531, 0.5413], ["O", 0.9652, 0.0177, 0.6667], ["O", 0.4975, 0.3892, 0.7106], ["O", 0.0047, 0.0972, 0.7792], ["O", 0.3137, 0.6288, 0.7635], ["Y", 0.1999, 0.0467, 0.4964], ["O", 0.7059, 0.2127, 0.6092], ["Y", 0.6158, 0.5191, 0.3132], ["O", 0.3124, 0.8333, 0.42], ["O", 0.0475, 0.1269, 0.5073], ["Y", 0.0839, 0.9579, 0.7538], ["Y", 0.1247, 0.5916, 0.4026], ["O", 0.6834, 0.1934, 0.3715], ["O", 0.7502, 0.5712, 0.6825], ["Y", 0.5818, 0.1142, 0.6835], ["Y", 0.7738, 0.994, 0.7918], ["Y", 0.5461, 0.0037, 0.4342], ["O", 0.1093, 0.2519, 0.235], ["O", 0.9994, 0.3625, 0.4278], ["Y", 0.0409, 0.0536, 0.2812], ["Y", 0.9144, 0.2501, 0.3587], ["O", 0.6859, 0.1291, 0.8234], ["Y", 0.2183, 0.4334, 0.2906], ["O", 0.018, 0.4282, 0.8258], ["Y", 0.043, 0.2163, 0.709], ["Y", 0.6206, 0.0332, 0.5622], ["Si", 0.4155, 0.4157, 0.8549], ["O", 0.8139, 0.2118, 0.2754], ["Y", 0.8728, 0.3583, 0.4932], ["O", 0.741, 0.1203, 0.4862], ["O", 0.1705, 0.7136, 0.22], ["Y", 0.0142, 0.6607, 0.2876], ["Y", 0.4432, 0.7552, 0.6969], ["O", 0.8432, 0.0092, 0.3937], ["Y", 0.9751, 0.7002, 0.5436], ["O", 0.7975, 0.5995, 0.2584], ["O", 0.2619, 0.7525, 0.3074], ["Y", 0.7476, 0.4273, 0.6189], ["Y", 0.6128, 0.0143, 0.285], ["O", 0.3619, 0.5848, 0.5544], ["Si", 0.4168, 0.6708, 0.8142], ["O", 0.38, 0.3268, 0.8011], ["Y", 0.2699, 0.9046, 0.6209], ["Y", 0.4955, 0.6213, 0.4246], ["O", 0.4479, 0.0638, 0.3045], ["O", 0.6504, 0.6118, 0.4785], ["O", 0.7442, 0.4755, 0.3722], ["O", 0.0456, 0.3958, 0.5426], ["O", 0.7847, 0.4704, 0.5379], ["O", 0.6207, 0.2895, 0.4503], ["O", 0.9777, 0.5569, 0.6346], ["O", 0.0755, 0.8817, 0.2899], ["Si", 0.6671, 0.4516, 0.724], ["Si", 0.737, 0.8882, 0.3537], ["O", 0.8069, 0.8909, 0.8629], ["O", 0.5953, 0.7245, 0.6544], ["Y", 0.3344, 0.7478, 0.5017], ["Si", 0.6443, 0.3116, 0.3894], ["O", 0.7479, 0.9256, 0.5582], ["Y", 0.2825, 0.2635, 0.3823], ["O", 0.4078, 0.486, 0.3428], ["Y", 0.8163, 0.3295, 0.7827], ["O", 0.2818, 0.5681, 0.4494], ["O", 0.3848, 0.3893, 0.4501], ["Si", 0.3892, 0.256, 0.7488], ["Y", 0.2366, 0.9198, 0.3539], ["Y", 0.1406, 0.6682, 0.8094], ["O", 0.3745, 0.7786, 0.8428], ["O", 0.4363, 0.9846, 0.5129], ["O", 0.5812, 0.7392, 0.7971], ["O", 0.4981, 0.2828, 0.3587], ["O", 0.9518, 0.6647, 0.853], ["O", 0.3309, 0.6035, 0.2413], ["O", 0.0932, 0.2252, 0.339], ["O", 0.8534, 0.8132, 0.7603], ["O", 0.1291, 0.939, 0.57], ["O", 0.5768, 0.5052, 0.8705], ["O", 0.03, 0.716, 0.3693], ["Y", 0.8299, 0.976, 0.4771], ["Y", 0.9652, 0.992, 0.5856], ["O", 0.5316, 0.3346, 0.2625], ["O", 0.56, 0.458, 0.5914], ["O", 0.9844, 0.5967, 0.4658], ["O", 0.7091, 0.7292, 0.3687], ["Y", 0.2109, 0.3724, 0.5045], ["O", 0.7086, 0.336, 0.7045], ["Si", 0.4396, 0.2047, 0.2989], ["O", 0.0103, 0.5771, 0.7393], ["O", 0.8365, 0.1839, 0.7302], ["O", 0.562, 0.8257, 0.4682], ["O", 0.2344, 0.0636, 0.4136], ["O", 0.5388, 0.9443, 0.7412], ["O", 0.2762, 0.1588, 0.3044], ["Y", 0.8078, 0.7845, 0.6792], ["O", 0.242, 0.1804, 0.7177], ["O", 0.2239, 0.6985, 0.6697], ["O", 0.5881, 0.8898, 0.3566], ["Y", 0.4546, 0.9961, 0.8085], ["O", 0.9581, 0.8483, 0.4822], ["O", 0.1894, 0.3543, 0.6426], ["O", 0.7111, 0.4789, 0.7826], ["O", 0.8402, 0.7546, 0.5937], ["Si", 0.0587, 0.6565, 0.6851], ["O", 0.3576, 0.5275, 0.8488], ["Y", 0.6073, 0.6825, 0.5736], ["O", 0.4635, 0.8776, 0.232], ["O", 0.404, 0.1258, 0.6419], ["O", 0.0558, 0.4716, 0.3253], ["Y", 0.3596, 0.297, 0.6279], ["O", 0.8009, 0.9433, 0.2965], ["O", 0.2159, 0.8913, 0.7932], ["O", 0.1851, 0.7224, 0.5614], ["Y", 0.5488, 0.3943, 0.5077], ["Y", 0.1659, 0.5252, 0.6052], ["Y", 0.8638, 0.6784, 0.4253], ["O", 0.0682, 0.8109, 0.6815], ["H", 0.1176, 0.2615, 0.1982], ["H", 0.7634, 0.5592, 0.2248], ["H", 0.8783, 0.2401, 0.2469], ["H", 0.161, 0.6971, 0.1835], ["H", 0.8893, 0.9471, 0.8833], ["H", 0.0612, 0.381, 0.8425], ["H", 0.9386, 0.6223, 0.8865], ["H", 0.3233, 0.3063, 0.929]]}, "structure_after_r2scan": {"lattice_angstrom": [[10.97, 0.0, 0.0], [-5.485, 9.5, 0.0], [0.0, 0.0, 26.034]], "sites_fractional": [["W", 0.1544, 0.7307, 0.0583], ["S", 0.8199, 0.3969, 0.9981], ["S", 0.8211, 0.3968, 0.1189], ["W", 0.3213, 0.0638, 0.0589], ["S", 0.9871, 0.7304, 0.9984], ["S", 0.9877, 0.7298, 0.119], ["W", 0.1539, 0.2302, 0.0594], ["S", 0.8206, 0.896, 0.9988], ["S", 0.8211, 0.8975, 0.1195], ["W", 0.3221, 0.5652, 0.0593], ["S", 0.9879, 0.2295, 0.9981], ["S", 0.9857, 0.2303, 0.1186], ["W", 0.4879, 0.8969, 0.0587], ["S", 0.1552, 0.564, 0.9981], ["S", 0.1527, 0.5615, 0.1179], ["W", 0.4885, 0.3971, 0.0595], ["S", 0.1539, 0.0635, 0.999], ["S", 0.1543, 0.0632, 0.1195], ["W", 0.6542, 0.7301, 0.0593], ["S", 0.3215, 0.399, 0.0003], ["S", 0.3215, 0.3976, 0.1197], ["W", 0.8204, 0.0631, 0.0586], ["S", 0.4883, 0.7303, 0.9985], ["S", 0.4881, 0.7312, 0.1196], ["W", 0.654, 0.2299, 0.0588], ["S", 0.3215, 0.8976, 0.9982], ["S", 0.3215, 0.8972, 0.1187], ["W", 0.8207, 0.5636, 0.0588], ["S", 0.4878, 0.2309, 0.9987], ["S", 0.4879, 0.2296, 0.1195], ["W", 0.9874, 0.8968, 0.0591], ["S", 0.6539, 0.5636, 0.9988], ["S", 0.6551, 0.5638, 0.1197], ["W", 0.9867, 0.3964, 0.0579], ["S", 0.6541, 0.0634, 0.9983], ["S", 0.6541, 0.0631, 0.1192], ["O", 0.468, 0.1311, 0.755], ["Y", 0.7522, 0.6513, 0.8309], ["Si", 0.3184, 0.732, 0.2499], ["O", 0.4889, 0.8977, 0.632], ["O", 0.3125, 0.2622, 0.8955], ["O", 0.3304, 0.2379, 0.5431], ["O", 0.9669, 0.0001, 0.6684], ["O", 0.5014, 0.3659, 0.7134], ["O", 0.008, 0.0769, 0.781], ["O", 0.3184, 0.6044, 0.7625], ["Y", 0.2078, 0.0311, 0.4987], ["O", 0.7164, 0.1952, 0.6099], ["Y", 0.6209, 0.5045, 0.3169], ["O", 0.317, 0.8195, 0.4222], ["O", 0.0553, 0.1129, 0.51], ["Y", 0.0886, 0.9373, 0.7573], ["Y", 0.1275, 0.5755, 0.4047], ["O", 0.6833, 0.1759, 0.3721], ["O", 0.7524, 0.5504, 0.6842], ["Y", 0.5966, 0.0937, 0.6853], ["Y", 0.7778, 0.9687, 0.7925], ["Y", 0.5513, 0.9891, 0.4365], ["O", 0.1079, 0.2343, 0.2357], ["O", 0.9956, 0.3477, 0.4277], ["Y", 0.0436, 0.0403, 0.2844], ["Y", 0.9158, 0.2379, 0.3584], ["O", 0.6886, 0.1031, 0.8242], ["Y", 0.2223, 0.42, 0.291], ["O", 0.0188, 0.4065, 0.8278], ["Y", 0.0475, 0.1961, 0.711], ["Y", 0.6253, 0.0148, 0.5633], ["Si", 0.4172, 0.3875, 0.8558], ["O", 0.8128, 0.1925, 0.275], ["Y", 0.8778, 0.3417, 0.4955], ["O", 0.7463, 0.1042, 0.4881], ["O", 0.1736, 0.7183, 0.2193], ["Y", 0.0192, 0.6493, 0.2903], ["Y", 0.4482, 0.7329, 0.6965], ["O", 0.8452, 0.994, 0.3957], ["Y", 0.9824, 0.6832, 0.5468], ["O", 0.8005, 0.579, 0.2614], ["O", 0.2642, 0.7413, 0.3076], ["Y", 0.7499, 0.4074, 0.6203], ["Y", 0.6119, 0.9969, 0.2882], ["O", 0.3669, 0.5679, 0.5567], ["Si", 0.4181, 0.6427, 0.8139], ["O", 0.3855, 0.2886, 0.8048], ["Y", 0.2797, 0.8908, 0.6226], ["Y", 0.5003, 0.6082, 0.4267], ["O", 0.4472, 0.0484, 0.3065], ["O", 0.6552, 0.5972, 0.4808], ["O", 0.7471, 0.4587, 0.3764], ["O", 0.0534, 0.3832, 0.5434], ["O", 0.7884, 0.4531, 0.5392], ["O", 0.6187, 0.2663, 0.4524], ["O", 0.9815, 0.5432, 0.6347], ["O", 0.0772, 0.8691, 0.2946], ["Si", 0.6719, 0.4303, 0.7257], ["Si", 0.7399, 0.8718, 0.3559], ["O", 0.8108, 0.8678, 0.8644], ["O", 0.6043, 0.7079, 0.6553], ["Y", 0.3375, 0.7319, 0.5032], ["Si", 0.6453, 0.2938, 0.3917], ["O", 0.7553, 0.9102, 0.5593], ["Y", 0.2857, 0.2519, 0.3844], ["O", 0.412, 0.4746, 0.3439], ["Y", 0.8165, 0.3041, 0.7852], ["O", 0.2843, 0.551, 0.4512], ["O", 0.3918, 0.3769, 0.452], ["Si", 0.3957, 0.2279, 0.7501], ["Y", 0.2396, 0.9061, 0.3572], ["Y", 0.1437, 0.6456, 0.8098], ["O", 0.376, 0.7499, 0.8431], ["O", 0.4395, 0.9691, 0.5148], ["O", 0.5838, 0.712, 0.7993], ["O", 0.5004, 0.2682, 0.3608], ["O", 0.9562, 0.6448, 0.8535], ["O", 0.3124, 0.5854, 0.2379], ["O", 0.097, 0.2152, 0.3406], ["O", 0.8567, 0.7941, 0.7623], ["O", 0.1365, 0.924, 0.5726], ["O", 0.5775, 0.4798, 0.8726], ["O", 0.0349, 0.7011, 0.3721], ["Y", 0.8396, 0.9636, 0.4791], ["Y", 0.9715, 0.9758, 0.5874], ["O", 0.5367, 0.3214, 0.265], ["O", 0.5657, 0.4413, 0.5928], ["O", 0.9911, 0.5834, 0.4687], ["O", 0.7143, 0.7136, 0.3714], ["Y", 0.2212, 0.3583, 0.508], ["O", 0.7148, 0.3163, 0.7058], ["Si", 0.4414, 0.1909, 0.3008], ["O", 0.0144, 0.5595, 0.7396], ["O", 0.8383, 0.1626, 0.7311], ["O", 0.5639, 0.8094, 0.4713], ["O", 0.237, 0.052, 0.4156], ["O", 0.5466, 0.9187, 0.742], ["O", 0.2793, 0.1492, 0.3063], ["Y", 0.8158, 0.7655, 0.6808], ["O", 0.247, 0.1545, 0.7196], ["O", 0.2286, 0.6831, 0.6709], ["O", 0.5894, 0.8701, 0.3592], ["Y", 0.4592, 0.9691, 0.809], ["O", 0.9641, 0.834, 0.4853], ["O", 0.1948, 0.3357, 0.6442], ["O", 0.7153, 0.4565, 0.7845], ["O", 0.8467, 0.7388, 0.5953], ["Si", 0.0631, 0.6408, 0.6859], ["O", 0.3564, 0.496, 0.8469], ["Y", 0.616, 0.6676, 0.5743], ["O", 0.4667, 0.8627, 0.2331], ["O", 0.4191, 0.113, 0.6421], ["O", 0.0595, 0.4583, 0.326], ["Y", 0.3669, 0.2793, 0.6295], ["O", 0.8038, 0.9277, 0.2989], ["O", 0.2218, 0.8691, 0.7948], ["O", 0.1925, 0.7073, 0.564], ["Y", 0.5544, 0.3787, 0.5092], ["Y", 0.1708, 0.5084, 0.607], ["Y", 0.8693, 0.664, 0.4286], ["O", 0.071, 0.7946, 0.6835], ["H", 0.1045, 0.2474, 0.1992], ["H", 0.7602, 0.5163, 0.2325], ["H", 0.8794, 0.2177, 0.2471], ["H", 0.1558, 0.6757, 0.1856], ["H", 0.8957, 0.9257, 0.8834], ["H", 0.0683, 0.3624, 0.8418], ["H", 0.9441, 0.6021, 0.8869], ["H", 0.2963, 0.2962, 0.9273]]}, "definitions": "The barrier for holes is the channel's valence edge less the insulator's, and that for electrons is the insulator's conduction edge less the channel's. By our own rule, the glass's valence edge passes over one filled level for every 20 anions, which in oxides usually puts it 0.2 to 0.7 eV under the highest, and with nitrogen can put it further. Its conduction edge passes over up to as many empty levels that are spread over fewer than ten atoms.", "run_times": ["r²SCAN and HSE06 on the channel in our DFT code, 2 runs (3 to 12 atoms): 22 to 28 s each on 16 vCPUs (AMD EPYC, Intel Xeon).", "melt, quench and vibrations of the glass with PET-MAD, 6 runs (104 atoms): 2,905 to 3,006 s each on 4 vCPUs (AMD EPYC).", "r²SCAN relaxation of the glass in our DFT code, 6 runs (104 atoms): 149 to 583 s each on 16 vCPUs (AMD EPYC, Intel Xeon).", "levels of the glass in our DFT code, once with HSE06 and twice with dielectric-dependent PBE0, 6 runs (104 atoms): 224 to 432 s each on 16 vCPUs (AMD EPYC, Intel Xeon).", "melt and quench of the film with PET-MAD, 16 runs (129 atoms): 1,151 to 1,477 s each on 4 vCPUs (AMD EPYC, Intel Xeon).", "relaxation of the sheet on the film with PET-MAD and D3, 16 runs (165 atoms): 363 to 841 s each on 4 vCPUs (AMD EPYC).", "r²SCAN+rVV10 relaxation of the stack in our DFT code, 16 runs (165 atoms): 59 to 158 s each on 16 vCPUs (AMD EPYC, Intel Xeon)."]}